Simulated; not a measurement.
{"series": "Knocking atoms off a rearranged form of bare monoclinic HfO₂(001), then modified (O replaced by S: 3 in the cell, or 2.8 per nm²), along the normal", "what_changes": "the kicked atoms", "about": "These values are gathered from the members' own records, and the series may have further members that aren't given here. A pair of members is compared in the methods that have both. The methods disagree on it if two put it in opposite orders, each by more than any stated margin, and it's otherwise too close to tell if one is within that margin. Signs are counted likewise. A percentage is null where the mean size is within the margin. Agreement between methods doesn't show that they're right.", "quantities": [{"quantity": "the least kick that takes it off, in eV", "methods_and_checks": ["Molecular dynamics in r²SCAN in VASP, on few k-points, with each threshold found to within 3%. Where surfaces are compared, each has one site, chosen for its few bonds to the host, and beside a foreign atom if any is. It needn't be the easiest site. A group's atoms all get the same velocity, and the threshold for a recoil of just one of them could be quite different. A sample was searched again in other functionals. Three thresholds in r²SCAN were checked against electron-beam damage. A threshold's largest part is the energy to free an atom, which was checked by 24 elements' cohesive energies, without zero-point or spin–orbit terms. In r²SCAN those are a mean of 0.36 eV (6%) off, and the differences between elements 0.51 eV (25%), of which 94% have the right sign. The three thresholds meet the marks that were set beforehand, and those differences miss theirs, of 20%. Neither check has a surface of this sort, so it's unchecked."], "members": [{"member": "Hf from atom 87, with 6 bonds to O and S", "note": "HfOS leaves. Its own record lists doubts.", "r²SCAN": 16.4}, {"member": "HfS from atom 87, with 6 bonds to Hf, O and S", "note": "HfOS leaves. After a weaker kick it comes back while moving fast sideways, and might then bounce off. Its own record lists doubts.", "r²SCAN": 17.6}, {"member": "HfS₂ from atom 87, with 7 bonds to Hf and O", "note": "HfOS leaves. After a weaker kick it comes back while moving fast sideways, and might then bounce off. Its own record lists doubts.", "r²SCAN": 18.7}, {"member": "S from atom 94, with 2 bonds to Hf", "r²SCAN": 8.4}]}, {"quantity": "the frozen removal energy, in eV", "methods_and_checks": ["In VASP, on few k-points. The energy to take the kicked atoms far away with every atom frozen, theirs and the slab's, as single points on the r²SCAN structure. The slab and the free atoms are each neutral, and each the lowest that a few starting spins led to. The other methods start from r²SCAN's electronic states, and only rVV10 has long-range dispersion. Nothing relaxes, so it's more than a desorption energy. It can't be measured."], "members": [{"member": "Hf from atom 87, with 6 bonds to O and S", "note": "Its own record lists doubts.", "r²SCAN": 21.9, "r²SCAN+rVV10": 22.22, "PBEsol": 22.01, "RPBE": 19.86, "HSE06": 21.95}, {"member": "HfS from atom 87, with 6 bonds to Hf, O and S", "note": "Its own record lists doubts.", "r²SCAN": 19.49, "r²SCAN+rVV10": 19.97, "PBEsol": 19.01, "RPBE": 16.83, "HSE06": 19.53}, {"member": "HfS₂ from atom 87, with 7 bonds to Hf and O", "note": "Its own record lists doubts.", "r²SCAN": 21.97, "r²SCAN+rVV10": 22.57, "PBEsol": 21.45, "RPBE": 18.85, "HSE06": 21.85}, {"member": "S from atom 94, with 2 bonds to Hf", "r²SCAN": 7.9, "r²SCAN+rVV10": 8.04, "PBEsol": 7.96, "RPBE": 7.24, "HSE06": 7.74}], "agreement": {"margin": 0.1, "all methods": {"on_each_member's_sign": {"agree": 4, "disagree": 0}, "on_each_pair's_order": {"agree": 5, "disagree": 1}}, "r²SCAN+rVV10 against r²SCAN": {"on_each_member's_sign": {"agree": 4, "disagree": 0}, "on_each_pair's_order": {"agree": 5, "disagree": 0, "too_close_to_tell": 1}, "mean_difference": 0.385, "mean_absolute_difference_as_percent_of_the_mean_size": 2.2, "mean_absolute_difference_in_changes_between_members_as_percent_of_their_mean_size": 3.5}, "PBEsol against r²SCAN": {"on_each_member's_sign": {"agree": 4, "disagree": 0}, "on_each_pair's_order": {"agree": 5, "disagree": 0, "too_close_to_tell": 1}, "mean_difference": -0.207, "mean_absolute_difference_as_percent_of_the_mean_size": 1.6, "mean_absolute_difference_in_changes_between_members_as_percent_of_their_mean_size": 5.4}, "RPBE against r²SCAN": {"on_each_member's_sign": {"agree": 4, "disagree": 0}, "on_each_pair's_order": {"agree": 5, "disagree": 0, "too_close_to_tell": 1}, "mean_difference": -2.12, "mean_absolute_difference_as_percent_of_the_mean_size": 11.9, "mean_absolute_difference_in_changes_between_members_as_percent_of_their_mean_size": 17.9}, "HSE06 against r²SCAN": {"on_each_member's_sign": {"agree": 4, "disagree": 0}, "on_each_pair's_order": {"agree": 5, "disagree": 0, "too_close_to_tell": 1}, "mean_difference": -0.0475, "mean_absolute_difference_as_percent_of_the_mean_size": 0.5, "mean_absolute_difference_in_changes_between_members_as_percent_of_their_mean_size": 1.8}}}]}